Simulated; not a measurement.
{"formula": "Ag2MgSiSe3S", "space_group": "Cm", "property": "Seebeck coefficient against doping and temperature", "of": {"carriers": "holes"}, "method": {"name": "Boltzmann equation at a constant relaxation time, on HSE06's bands with spin–orbit coupling, as our own script fitted them to its levels and r²SCAN's", "program": "The DFT code and BoltzTraP2 26.3.1", "known_error": "In our only tests with gaps over 1 eV in r²SCAN, on three oxides and TiCoSb, whose gaps reach 2.2 eV, it fell short of all 14 measured coefficients, typically by a third."}, "notes": ["BoltzTraP2 interpolated the bands from 342 k-points that symmetry leaves distinct, and misses further points near the edges by about 2 meV.", "Each mass is that of one parabolic band with as many holes and the same conductivity or Seebeck coefficient.", "The values without an axis are for grains of all orientations side by side. In so low a symmetry the axes are the conductivity's principal ones, which are found anew at each doping and temperature.", "While one sign of carrier conducts, the coefficient depends on how the relaxation time changes with energy, and not on its length. The second set of values has scattering in proportion to the density of states, which in doped crystals missed measurements by more, nearly always falling short, and sometimes had the wrong sign.", "The highest power factor is sought among the dopings of 10¹⁷ to 10²¹ per cm³ that give the coefficient the carriers' own sign, and leave the Fermi level within 0.5 eV of the gap.", "Doping only moves the Fermi level in the static crystal's bands, which is crude at 10²¹ per cm³. Phonon drag and polarons are left out, and whether the crystal can be so doped or so heated isn't calculated.", "The remaining notes are on the crystal's structure and ground state.", "r²SCAN puts Cu's and Ag's filled d levels too high, so such a compound's gap is typically 0.6 to 1.1 eV too narrow, and can close."], "values": {"net_doping_per_cm3": [1e+18, 1e+19, 1e+20, 1e+21], "seebeck_coefficient_microvolt_per_K": {"300 K": [567, 372, 195, 65], "600 K": [678, 480, 286, 116], "900 K": [730, 532, 336, 150]}, "seebeck_coefficient_with_scattering_by_density_of_states_microvolt_per_K": {"300 K": [474, 280, 112, 24], "600 K": [591, 393, 205, 59], "900 K": [656, 458, 264, 93]}, "seebeck_coefficient_by_axis_microvolt_per_K": {"best conducting": {"300 K": [570, 374, 198, 67], "600 K": [678, 480, 287, 111], "900 K": [725, 527, 330, 140]}, "second": {"300 K": [552, 356, 177, 42], "600 K": [656, 458, 266, 111], "900 K": [727, 529, 334, 165]}, "third": {"300 K": [601, 407, 238, 89], "600 K": [727, 529, 334, 151], "900 K": [776, 578, 380, 188]}}, "conductivity_over_relaxation_time_1e18_per_ohm_m_s": {"300 K": [0.03, 0.3, 2.8, 22], "600 K": [0.024, 0.24, 2.4, 20], "900 K": [0.02, 0.2, 2.0, 17]}, "conductivity_over_relaxation_time_by_axis_1e18_per_ohm_m_s": {"best conducting": {"300 K": [0.062, 0.62, 6.0, 49], "600 K": [0.052, 0.52, 5.1, 42], "900 K": [0.042, 0.42, 4.1, 35]}, "second": {"300 K": [0.022, 0.22, 2.0, 11], "600 K": [0.015, 0.15, 1.5, 10], "900 K": [0.012, 0.12, 1.1, 9.3]}, "third": {"300 K": [0.005, 0.05, 0.52, 6.7], "600 K": [0.006, 0.06, 0.61, 6.5], "900 K": [0.0061, 0.061, 0.61, 6.1]}}, "fermi_level_below_the_valence_band_top_eV": {"300 K": [-0.1, -0.04, 0.03, 0.16], "600 K": [-0.27, -0.15, -0.02, 0.14], "900 K": [-0.47, -0.29, -0.11, 0.11]}, "conductivity_mass_in_electron_masses": {"300 K": [0.95, 0.95, 0.99, 1.3], "600 K": [1.2, 1.2, 1.2, 1.4], "900 K": [1.4, 1.4, 1.4, 1.7]}, "seebeck_mass_in_electron_masses": {"300 K": [1.8, 1.8, 2.0, 2.2], "600 K": [2.1, 2.1, 2.1, 2.1], "900 K": [2.1, 2.1, 2.1, 2.0]}, "highest_power_factor_over_relaxation_time_1e10_W_per_m_K2_s": {"300 K": 13, "600 K": 29, "900 K": 39}, "doping_at_that_power_factor_per_cm3": {"300 K": 3e+20, "600 K": 5e+20, "900 K": 7e+20}, "seebeck_coefficient_at_that_power_factor_microvolt_per_K": {"300 K": 126, "600 K": 160, "900 K": 176}, "gap_of_these_bands_eV": 1.9}, "structure": {"cell": {"a": 7.998, "b": 8.095, "c": 7.183, "beta": 123.52}, "sites": [["Ag", "4b", 0, 0.2327, 0], ["Mg", "2a", 0.4898, 0, 0.482], ["Si", "2a", 1.0006, 0, 0.4858], ["Se", "2a", 0.6573, 0, 0.2548], ["Se", "4b", 0.1082, 0.2273, 0.7121], ["S", "2a", 0.1167, 0, 0.2787]], "relaxed_in": "r²SCAN", "starting_structure": "a calculated one from the Open Quantum Materials Database"}, "ground_state": {"method": "r²SCAN", "program": "dft", "energy_above_hull_meV_per_atom": 54, "magnetic_order": "none"}, "notes_on_the_results": {"notes": ["The bands are r²SCAN's, corrected by a fit to HSE06's own levels at 40 k-points. Near the edges the fit misses a point that is left out of it by about 3 meV, on average.", "The bands have a gap of 1.90 eV, against a gap of 1.35 eV in r²SCAN with spin–orbit coupling.", "Within 0.3 eV of their top, the valence bands have maxima at the zone-boundary point k = (1, 0, −0.5) (one valley), at Γ (one valley, 0.06 eV lower) and at Γ (one valley, 0.21 eV lower). Here k is in the reciprocal axes of the conventional cell. Valleys with a barrier of under 15 meV between them count as one."]}, "run_times": {"this_property": ["r²SCAN+SOC single point with band energies, 8 runs (8 atoms, 60 k-points): from 13 s (bands at 5 k-points) to 34 s (bands at 111 k-points) on 16 vCPUs (AMD EPYC), summing to 2.9 min.", "Gaussian-process model of a hybrid's correction to the bands, 3 runs: 2 s each on 4 vCPUs (AMD EPYC), summing to 6 s.", "HSE06+SOC single point with band energies, 2 runs (8 atoms, 3×3×3 k-mesh, light settings): 98 s (bands at 12 k-points) and 2.3 min (bands at 18 k-points) on 16 vCPUs (AMD EPYC).", "BoltzTraP2, band interpolation and Boltzmann transport (8 atoms, 8 bands, 342 irreducible k-points): 20 s on 4 vCPUs (AMD EPYC).", "BoltzTraP2, band interpolation and search for valleys (8 atoms, 8 bands, 342 irreducible k-points): 16 s on 4 vCPUs (AMD EPYC).", "Together these used 1.9 vCPU-hours."]}}